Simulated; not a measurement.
{"formula": "Ba8PdAu3", "space_group": "R-3m", "property": "electric field gradients and quadrupole couplings", "method": {"name": "r²SCAN+rVV10", "program": "dft", "known_error": "In our tests on 74 crystals, none a known magnet or with a U, 83 quadrupole couplings lay typically 10% from the measured ones, but small ones can be far off, and in four salts with nearly degenerate d orbitals Fe's Mössbauer splittings were mostly 1.6 to 3 times too large."}, "notes": ["Spin–orbit coupling is left out, which can move the gradients at and beside Au. In our tests it moved some heavy elements' by next to nothing, and Bi's in Bi₂Se₃ by over half.", "The gradients are those of the magnetic state, whose order, uneven filling of the orbitals or slight distortion can give a site a gradient or an asymmetry that the structure's symmetry forbids."], "caution": "Some of these results are doubtful; see the notes after them.", "structure": {"cell": {"a": 9.384, "c": 22}, "sites": [["Ba", "6c", 0, 0, 0.2537], ["Ba", "18h", 0.162, 0.838, 0.0796], ["Pd", "3a", 0, 0, 0], ["Au", "9e", 0.5, 0, 0]], "relaxed_in": "r²SCAN+rVV10", "starting_structure": "a calculated one from the Alexandria database"}, "values": {"sites": null}, "ground_state": {"method": "r²SCAN+rVV10", "program": "dft", "energy_above_hull_meV_per_atom": 16, "magnetic_order": "ferromagnetic", "kind_of_order_is_decided_in_this_method": false}, "notes_on_the_results": {"notes": ["The gradients are for atoms at rest. Vzz is the tensor's principal value of largest size, in 10²¹ V/m², and η its asymmetry. C_Q is the size of eQVzz/h, for ¹⁹⁷Au, which has spin 3/2 and Q = +547 mb (Stone, IAEA, INDC(NDS)-0833, 2021). A site's number counts its element's sites in the structure's order. None is given as a value, since a gradient at Au didn't settle.", "The gradient at Au didn't settle, since its Vzz of about −3.33 changes by 1.37 on a coarser mesh of k-points.", "Vzz at other sites: Ba1 +1.23, Ba2 +1.70, Pd +0.51. Vzz at Ba and Pd is unsure, since it changes much with the k-points.", "At another element's site that isn't called unsure, a coarser mesh of k-points may change the gradient by up to a quarter, or by 0.04 × 10²¹ V/m² where it is small.", "The remaining notes are on the crystal's structure and ground state.", "The magnetic order is undecided, since a rougher run with opposed spins, which are slight within the atomic spheres, ended near or below parallel spins and wasn't followed up. DFT often gives a metal weak moments that the real one lacks, so this one's may not be real."]}, "run_times": {"this_property": ["r²SCAN+rVV10 single point with electric field gradients, with its SCF unconverged (12 atoms, 7×7×7 k-mesh, spin-polarised, 800 eV cutoff): 11 min on 16 vCPUs (AMD EPYC).", "r²SCAN+rVV10 single point with electric field gradients, 2 runs (12 atoms, spin-polarised, 800 eV cutoff): 3.8 min (243 k-points) and 5.0 min (7×7×7 k-mesh) on 16 vCPUs (AMD EPYC).", "Together these used 5.4 vCPU-hours."]}}